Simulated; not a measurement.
{"series": "Responses to fields and strains: GaN with n Y on cation sites, in a cell of 48 formula units, as a film at +3% strain", "what_changes": "the number n", "about": "These values are gathered from the members' own records, and the series may have further members that aren't given here. A pair of members is compared in the methods that have both. The methods disagree on it if two put it in opposite orders, each by more than any stated margin, and it's otherwise too close to tell if one is within that margin. Signs are counted likewise. A percentage is null where the mean size is within the margin. Agreement between methods doesn't show that they're right.", "quantities": [{"quantity": "the wurtzite phase's static permittivity along c", "methods_and_checks": ["DFT, for one domain at 0 K, from structures that the learned potential PET-MAD proposed. Each functional has its own relaxations. Against measurements, the static permittivity of stress-free cells in r²SCAN+rVV10 had errors of +0 to +1% (2 values) in GaN."], "members": [{"member": "n = 0 (Ga48N48)", "r²SCAN+rVV10": 10.91, "r²SCAN": 10.96, "PBEsol": 11.63, "LDA": 11.11}, {"member": "n = 4 (Ga44Y4N48)", "r²SCAN+rVV10": 12.24, "r²SCAN": 12.31, "PBEsol": 13.11, "LDA": 12.58}, {"member": "n = 8 (Ga40Y8N48)", "r²SCAN+rVV10": 13.66, "r²SCAN": 13.75, "PBEsol": 14.68, "LDA": 14.14}, {"member": "n = 16 (Ga32Y16N48)", "r²SCAN+rVV10": 16.81, "r²SCAN": 17.06, "PBEsol": 18.13, "LDA": 17.39}], "agreement": {"margin": 0.05, "all methods": {"on_each_member's_sign": {"agree": 4, "disagree": 0}, "on_each_pair's_order": {"agree": 6, "disagree": 0}}, "r²SCAN against r²SCAN+rVV10": {"on_each_member's_sign": {"agree": 4, "disagree": 0}, "on_each_pair's_order": {"agree": 6, "disagree": 0}, "mean_difference": 0.115, "mean_absolute_difference_as_percent_of_the_mean_size": 0.9, "mean_absolute_difference_in_changes_between_members_as_percent_of_their_mean_size": 3.2}, "PBEsol against r²SCAN+rVV10": {"on_each_member's_sign": {"agree": 4, "disagree": 0}, "on_each_pair's_order": {"agree": 6, "disagree": 0}, "mean_difference": 0.982, "mean_absolute_difference_as_percent_of_the_mean_size": 7.3, "mean_absolute_difference_in_changes_between_members_as_percent_of_their_mean_size": 10.2}, "LDA against r²SCAN+rVV10": {"on_each_member's_sign": {"agree": 4, "disagree": 0}, "on_each_pair's_order": {"agree": 6, "disagree": 0}, "mean_difference": 0.4, "mean_absolute_difference_as_percent_of_the_mean_size": 3.0, "mean_absolute_difference_in_changes_between_members_as_percent_of_their_mean_size": 6.7}}}, {"quantity": "the wurtzite phase's e33, in C/m²", "methods_and_checks": ["DFT, for one domain at 0 K, from structures that the learned potential PET-MAD proposed. Each functional has its own relaxations. This quantity wasn't checked against measurements in GaN."], "members": [{"member": "n = 0 (Ga48N48)", "r²SCAN+rVV10": 1.14, "r²SCAN": 1.08, "PBEsol": 1.1, "LDA": 1.15}, {"member": "n = 4 (Ga44Y4N48)", "r²SCAN+rVV10": 1.53, "r²SCAN": 1.47, "PBEsol": 1.54, "LDA": 1.6}, {"member": "n = 8 (Ga40Y8N48)", "r²SCAN+rVV10": 1.86, "r²SCAN": 1.8, "PBEsol": 1.91, "LDA": 1.98}, {"member": "n = 16 (Ga32Y16N48)", "r²SCAN+rVV10": 2.22, "r²SCAN": 2.18, "PBEsol": 2.33, "LDA": 2.38}], "agreement": {"margin": 0.015, "all methods": {"on_each_member's_sign": {"agree": 4, "disagree": 0}, "on_each_pair's_order": {"agree": 6, "disagree": 0}}, "r²SCAN against r²SCAN+rVV10": {"on_each_member's_sign": {"agree": 4, "disagree": 0}, "on_each_pair's_order": {"agree": 6, "disagree": 0}, "mean_difference": -0.055, "mean_absolute_difference_as_percent_of_the_mean_size": 3.3, "mean_absolute_difference_in_changes_between_members_as_percent_of_their_mean_size": 1.7}, "PBEsol against r²SCAN+rVV10": {"on_each_member's_sign": {"agree": 4, "disagree": 0}, "on_each_pair's_order": {"agree": 6, "disagree": 0}, "mean_difference": 0.0325, "mean_absolute_difference_as_percent_of_the_mean_size": 3.1, "mean_absolute_difference_in_changes_between_members_as_percent_of_their_mean_size": 13.7}, "LDA against r²SCAN+rVV10": {"on_each_member's_sign": {"agree": 4, "disagree": 0}, "on_each_pair's_order": {"agree": 6, "disagree": 0}, "mean_difference": 0.09, "mean_absolute_difference_as_percent_of_the_mean_size": 5.3, "mean_absolute_difference_in_changes_between_members_as_percent_of_their_mean_size": 14.0}}}, {"quantity": "the wurtzite phase's d33 with its plane clamped, in pm/V", "methods_and_checks": ["DFT, for one domain at 0 K, from structures that the learned potential PET-MAD proposed. Each functional has its own relaxations. This quantity wasn't checked against measurements in GaN."], "members": [{"member": "n = 0 (Ga48N48)", "r²SCAN+rVV10": 3.33, "r²SCAN": 3.19, "PBEsol": 3.39, "LDA": 3.33}, {"member": "n = 4 (Ga44Y4N48)", "r²SCAN+rVV10": 5.29, "r²SCAN": 5.12, "PBEsol": 5.69, "LDA": 5.53}, {"member": "n = 8 (Ga40Y8N48)", "r²SCAN+rVV10": 7.49, "r²SCAN": 7.32, "PBEsol": 8.33, "LDA": 8.04}, {"member": "n = 16 (Ga32Y16N48)", "r²SCAN+rVV10": 11.21, "r²SCAN": 11.13, "PBEsol": 12.72, "LDA": 12.06}], "agreement": {"margin": 0.05, "all methods": {"on_each_member's_sign": {"agree": 4, "disagree": 0}, "on_each_pair's_order": {"agree": 6, "disagree": 0}}, "r²SCAN against r²SCAN+rVV10": {"on_each_member's_sign": {"agree": 4, "disagree": 0}, "on_each_pair's_order": {"agree": 6, "disagree": 0}, "mean_difference": -0.14, "mean_absolute_difference_as_percent_of_the_mean_size": 2.0, "mean_absolute_difference_in_changes_between_members_as_percent_of_their_mean_size": 1.2}, "PBEsol against r²SCAN+rVV10": {"on_each_member's_sign": {"agree": 4, "disagree": 0}, "on_each_pair's_order": {"agree": 6, "disagree": 0}, "mean_difference": 0.703, "mean_absolute_difference_as_percent_of_the_mean_size": 10.3, "mean_absolute_difference_in_changes_between_members_as_percent_of_their_mean_size": 18.5}, "LDA against r²SCAN+rVV10": {"on_each_member's_sign": {"agree": 4, "disagree": 0}, "on_each_pair's_order": {"agree": 6, "disagree": 0}, "mean_difference": 0.41, "mean_absolute_difference_as_percent_of_the_mean_size": 6.0, "mean_absolute_difference_in_changes_between_members_as_percent_of_their_mean_size": 11.1}}}, {"quantity": "the wurtzite phase's thickness coupling kt², in %", "methods_and_checks": ["DFT, for one domain at 0 K, from structures that the learned potential PET-MAD proposed. Each functional has its own relaxations. This quantity wasn't checked against measurements in GaN."], "members": [{"member": "n = 0 (Ga48N48)", "r²SCAN+rVV10": 3.8, "r²SCAN": 3.4, "PBEsol": 3.5, "LDA": 3.8}, {"member": "n = 4 (Ga44Y4N48)", "r²SCAN+rVV10": 7.0, "r²SCAN": 6.5, "PBEsol": 7.0, "LDA": 7.4}, {"member": "n = 8 (Ga40Y8N48)", "r²SCAN+rVV10": 10.3, "r²SCAN": 9.8, "PBEsol": 10.9, "LDA": 11.3}, {"member": "n = 16 (Ga32Y16N48)", "r²SCAN+rVV10": 14.3, "r²SCAN": 13.8, "PBEsol": 15.6, "LDA": 15.7}], "agreement": {"margin": 0.15, "all methods": {"on_each_member's_sign": {"agree": 4, "disagree": 0}, "on_each_pair's_order": {"agree": 6, "disagree": 0}}, "r²SCAN against r²SCAN+rVV10": {"on_each_member's_sign": {"agree": 4, "disagree": 0}, "on_each_pair's_order": {"agree": 6, "disagree": 0}, "mean_difference": -0.475, "mean_absolute_difference_as_percent_of_the_mean_size": 5.4, "mean_absolute_difference_in_changes_between_members_as_percent_of_their_mean_size": 0.9}, "PBEsol against r²SCAN+rVV10": {"on_each_member's_sign": {"agree": 4, "disagree": 0}, "on_each_pair's_order": {"agree": 6, "disagree": 0}, "mean_difference": 0.4, "mean_absolute_difference_as_percent_of_the_mean_size": 6.2, "mean_absolute_difference_in_changes_between_members_as_percent_of_their_mean_size": 15.5}, "LDA against r²SCAN+rVV10": {"on_each_member's_sign": {"agree": 4, "disagree": 0}, "on_each_pair's_order": {"agree": 6, "disagree": 0}, "mean_difference": 0.7, "mean_absolute_difference_as_percent_of_the_mean_size": 7.9, "mean_absolute_difference_in_changes_between_members_as_percent_of_their_mean_size": 13.8}}}, {"quantity": "the wurtzite phase's C33, in GPa", "methods_and_checks": ["DFT, for one domain at 0 K, from structures that the learned potential PET-MAD proposed. Each functional has its own relaxations. Against measurements, the stiffness of stress-free cells in r²SCAN+rVV10 had errors of −2 to +5% (5 values) in GaN."], "members": [{"member": "n = 0 (Ga48N48)", "r²SCAN+rVV10": 343.0, "r²SCAN": 340.0, "PBEsol": 324.0, "LDA": 347.0}, {"member": "n = 4 (Ga44Y4N48)", "r²SCAN+rVV10": 289.0, "r²SCAN": 287.0, "PBEsol": 271.0, "LDA": 290.0}, {"member": "n = 8 (Ga40Y8N48)", "r²SCAN+rVV10": 248.0, "r²SCAN": 245.0, "PBEsol": 230.0, "LDA": 246.0}, {"member": "n = 16 (Ga32Y16N48)", "r²SCAN+rVV10": 198.0, "r²SCAN": 195.0, "PBEsol": 183.0, "LDA": 197.0}], "agreement": {"margin": 1.5, "all methods": {"on_each_member's_sign": {"agree": 4, "disagree": 0}, "on_each_pair's_order": {"agree": 6, "disagree": 0}}, "r²SCAN against r²SCAN+rVV10": {"on_each_member's_sign": {"agree": 4, "disagree": 0}, "on_each_pair's_order": {"agree": 6, "disagree": 0}, "mean_difference": -2.75, "mean_absolute_difference_as_percent_of_the_mean_size": 1.0, "mean_absolute_difference_in_changes_between_members_as_percent_of_their_mean_size": 0.6}, "PBEsol against r²SCAN+rVV10": {"on_each_member's_sign": {"agree": 4, "disagree": 0}, "on_each_pair's_order": {"agree": 6, "disagree": 0}, "mean_difference": -17.5, "mean_absolute_difference_as_percent_of_the_mean_size": 6.5, "mean_absolute_difference_in_changes_between_members_as_percent_of_their_mean_size": 2.5}, "LDA against r²SCAN+rVV10": {"on_each_member's_sign": {"agree": 4, "disagree": 0}, "on_each_pair's_order": {"agree": 6, "disagree": 0}, "mean_difference": 0.5, "mean_absolute_difference_as_percent_of_the_mean_size": 0.7, "mean_absolute_difference_in_changes_between_members_as_percent_of_their_mean_size": 4.2}}}]}